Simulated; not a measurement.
{"material": "amorphous SiO₂/largely crystalline HfO₂ with an oxide layer of 50% Be and 50% Nb, at 10.9×10¹⁴ cations/cm²", "family": "thinner and thicker dipole layers between amorphous silica and largely crystalline hafnia", "design": {"dopant": "Nb", "codopant": "Be", "share": 50, "cations": 12}, "added_cations_1e14_per_cm2": {"Be": 5.44, "Nb": 5.44}, "method": "Learned potentials made this structure. NEP89 quenched the two films, and PET-MAD relaxed them, and then, with every mass set to 25 u, melted the middle of the stack at 5000 K, held it at 3200 K for 4.5 ps, cooled it to 1400 K in 9 ps and then to 100 K, and relaxed it. r²SCAN at 500 eV (PAW, Γ point, dipole correction) then relaxed it for up to 12 steps, towards 0.12 eV/Å. Atoms tagged 0 stayed where the potentials put them, and those tagged 2 moved as one body. The undoped stacks' and crystalline oxides' values were calculated beforehand in the DFT code, with the same PAW files. A threshold shift is the vacuum step of a blank, which is the same stack with a layer of HfO₂, less this stack's. The blank's layer has as many cations as this one. What HSE06 adds to the blank is taken from a blank with eight. No cell was tested for whether bonds still join the silica to the hafnia.", "check_against_measurements": "At this dose the method failed its check. With La, Al and Y, mean shifts from the blank were 0.37 V off, where predicting no shift gives 0.29, though the three came out in the measured order. From the stack with no layer, which wasn't the check's zero, they were 0.20 V off. The measured values were interpolated or scaled from other doses, and the other elements and quantities are unchecked at this one. No measured shift was compared for Be. No measured shift was compared for Nb.", "limits": "There is no silicon channel, gate metal or fixed charge, and the layer was put at the interface by hand. The potentials have no explicit long-range electrostatics. PET-MAD's energies favour large dipoles more than r²SCAN's do, so it probably exaggerates differences between layers. The slab's free faces can set its gap. The melt's height is fixed by an assumed volume for each oxide, which the added thickness mostly repeats.", "note": "This is one small glass. Its step scatters from glass to glass by 0.6 to 1.2 V, depending on the layer, so only the mean of many is a prediction. A state's shares are as the DFT code divides it among the atoms, and another division would give other shares.", "zero_of_the_shifts": "The blank only adds HfO₂ to HfO₂, which should shift nothing, yet its vacuum step lies 0.41 ± 0.05 V from that of the stack with no layer, for an unknown cause. So the zero of these shifts is unsure by about that much, and those from the blank were mostly more negative than the measured ones. This layer's mean shift is negative from the blank and positive from the stack with no layer, so the calculation doesn't show which way it moves a threshold.", "threshold_shift_of_all_cells_V": {"mean": -0.128, "standard_error": 0.07, "cells": 126, "mean_from_the_stack_with_no_layer": 0.292}, "r2SCAN": {"vacuum_step_hafnia_less_silica_eV": -1.785, "slab_gap_eV": 3.54, "highest_filled_state_shares": {"Si": 0.02, "O": 0.94, "Hf": 0.01, "Nb": 0.0, "Be": 0.02}, "lowest_empty_state_shares": {"Si": 0.0, "O": 0.31, "Hf": 0.05, "Nb": 0.63, "Be": 0.0}, "threshold_shift_V": 0.522, "largest_force_left_eV_per_angstrom": 0.102, "dopants": {"Be": {"effective_coordination_number": 3.07, "oxygen_bond_angstrom": 1.559, "share_of_its_oxygens_on_Si": 0.4, "share_of_its_oxygens_on_Hf": 0.2}, "Nb": {"effective_coordination_number": 4.59, "oxygen_bond_angstrom": 1.913, "share_of_its_oxygens_on_Si": 0.15, "share_of_its_oxygens_on_Hf": 0.58}}, "Si_O_Si_bridges": 43, "oxygens_on_one_Si": 10, "O_O_bonds": 0}, "structure_from_the_learned_potentials": {"cell_angstrom": [10.5, 10.5, 30.0], "elements": "Si Si O O Si O Si O Si Si O O O O O O Si O O Si O O Si O O O O O Si O O O O Si O O Si Si O O Si O Si Si O O Si Si O O O O O O Si O O O O O O O Si O O Si O Si Si O O Si O O O Hf Hf O Hf Hf O Hf Hf O O O O O O Hf O O O O O O O O O Hf Hf O O O Hf Hf O O O Hf O O O O Hf O Hf O O Hf Hf O Hf Hf Hf Hf O O O O O Hf O Hf O O O O O Hf O O O Hf O Nb O O Be Be O O O O Nb O O Nb O O O O Nb O Nb O Nb O Be Be O O O Be O O Be", "tags": "101011110001111000100001101100000001100111100011101010011100011000010001112212221112122122111221222121121112122221211122121121211122221121211122111111111111111111111111111111111", "positions_angstrom": [[0.543, 3.907, 11.892], [3.743, 7.962, 6.261], [1.826, 8.754, 14.238], [6.683, 7.696, 8.156], [7.82, 7.084, 11.463], [1.174, 7.698, 9.634], [7.094, 10.012, 11.78], [2.724, 5.631, 9.294], [7.82, 4.75, 7.314], [2.595, 2.684, 7.59], [5.491, 1.182, 6.427], [0.344, 10.386, 12.938], [3.944, 4.783, 13.159], [5.867, 0.089, 12.701], [6.494, 9.897, 10.261], [7.615, 5.301, 8.832], [2.109, 6.927, 8.57], [10.08, 1.79, 8.427], [6.461, 6.703, 10.627], [6.416, 6.373, 9.04], [4.412, 10.348, 8.389], [3.906, 3.559, 7.909], [4.159, 0.345, 6.853], [8.438, 0.455, 11.867], [6.194, 6.16, 14.342], [9.396, 4.462, 7.15], [4.457, 2.386, 12.603], [4.306, 0.717, 10.705], [6.806, 7.455, 6.544], [1.114, 6.364, 7.438], [6.284, 1.548, 8.924], [2.072, 2.208, 9.026], [2.573, 7.153, 5.409], [4.028, 4.717, 9.03], [5.128, 5.672, 8.377], [0.145, 3.673, 10.307], [10.091, 8.078, 9.686], [6.64, 1.864, 7.358], [7.368, 5.939, 6.288], [2.095, 3.409, 11.943], [1.753, 10.257, 13.756], [0.286, 5.358, 12.469], [10.027, 0.13, 11.577], [9.496, 8.738, 6.616], [3.752, 9.564, 5.961], [1.523, 3.654, 6.917], [4.433, 0.81, 12.316], [0.557, 2.256, 9.62], [4.313, 4.096, 10.523], [0.493, 5.216, 5.221], [7.558, 8.512, 12.185], [6.892, 3.44, 7.081], [10.082, 2.868, 12.821], [9.544, 8.254, 8.177], [1.056, 6.641, 5.846], [9.108, 7.059, 10.473], [9.993, 9.408, 10.545], [0.422, 1.213, 10.815], [3.296, 7.754, 7.825], [2.926, 1.389, 6.7], [8.011, 1.134, 6.961], [0.555, 0.442, 19.114], [3.699, 3.706, 12.01], [10.473, 7.84, 5.664], [5.292, 7.533, 5.928], [9.605, 1.288, 6.933], [10.063, 10.273, 6.551], [5.381, 0.363, 9.569], [0.107, 3.94, 6.213], [7.954, 8.522, 6.074], [10.096, 2.412, 5.824], [2.116, 5.941, 16.43], [3.45, 2.32, 20.982], [8.494, 9.435, 20.835], [1.974, 4.05, 22.962], [8.694, 0.549, 24.344], [7.144, 2.371, 19.277], [4.692, 7.555, 22.769], [3.447, 0.551, 24.354], [6.108, 2.301, 23.243], [2.952, 0.156, 19.948], [1.737, 9.189, 19.269], [2.03, 2.072, 19.488], [9.944, 4.053, 22.758], [0.612, 2.356, 20.995], [9.943, 0.552, 22.762], [4.743, 2.304, 24.72], [8.396, 0.686, 18.884], [4.693, 0.555, 22.766], [0.86, 5.801, 23.244], [9.199, 5.977, 17.027], [8.373, 4.034, 18.718], [6.186, 7.571, 19.134], [9.942, 7.552, 22.759], [1.973, 7.553, 22.964], [3.175, 7.916, 19.803], [9.991, 2.304, 24.718], [7.551, 9.302, 24.768], [7.55, 5.797, 24.773], [7.158, 9.401, 19.256], [6.108, 9.301, 23.246], [3.455, 5.906, 15.442], [8.611, 2.426, 20.752], [2.3, 2.301, 24.779], [9.711, 7.683, 20.608], [9.689, 0.646, 20.594], [3.397, 5.784, 20.925], [2.301, 9.302, 24.778], [0.583, 9.3, 21.081], [3.445, 7.551, 24.355], [7.222, 0.551, 22.952], [4.693, 4.059, 22.768], [1.973, 0.551, 22.965], [5.695, 9.296, 21.05], [0.86, 2.301, 23.247], [5.966, 2.37, 21.09], [7.795, 6.158, 18.495], [6.267, 5.845, 17.164], [9.992, 9.297, 24.718], [8.697, 7.548, 24.345], [9.684, 4.195, 20.57], [7.55, 2.299, 24.767], [4.675, 0.682, 20.722], [4.869, 7.36, 20.663], [0.859, 9.3, 23.247], [10.125, 4.043, 17.077], [7.223, 4.051, 22.953], [1.387, 4.533, 16.297], [0.681, 7.421, 19.217], [9.506, 4.475, 15.0], [7.22, 7.549, 22.96], [3.445, 4.051, 24.355], [9.992, 5.798, 24.715], [8.696, 4.048, 24.343], [0.626, 5.809, 21.16], [2.742, 6.244, 17.878], [4.742, 5.802, 24.73], [0.363, 4.65, 18.984], [2.3, 5.802, 24.774], [4.5, 4.014, 20.592], [5.863, 5.629, 21.08], [5.87, 0.587, 19.139], [4.744, 9.304, 24.724], [6.106, 5.799, 23.251], [9.907, 7.143, 14.346], [5.279, 6.598, 15.825], [3.134, 0.139, 12.996], [6.929, 2.142, 17.176], [9.953, 6.616, 15.813], [0.812, 7.768, 14.649], [0.843, 2.379, 17.702], [1.014, 7.058, 16.058], [5.386, 3.413, 18.79], [9.381, 2.344, 16.188], [0.921, 0.671, 16.798], [2.724, 4.05, 19.41], [4.444, 3.539, 15.673], [8.842, 2.927, 14.236], [8.64, 7.977, 18.81], [1.962, 9.748, 17.338], [7.005, 9.761, 17.056], [8.601, 5.938, 20.457], [8.097, 0.736, 16.446], [7.299, 3.722, 13.682], [4.855, 2.29, 16.954], [9.79, 10.28, 16.575], [1.986, 5.866, 19.624], [8.162, 5.987, 12.623], [9.704, 6.057, 13.261], [3.864, 4.521, 14.615], [5.014, 0.677, 16.052], [5.113, 8.389, 15.964], [7.936, 1.054, 14.667], [5.582, 9.796, 16.323], [1.545, 0.824, 15.027], [3.32, 1.819, 17.848], [7.117, 5.242, 13.514]]}, "structure_after_r2SCAN": {"cell_angstrom": [10.5, 10.5, 30.0], "elements": "Si Si O O Si O Si O Si Si O O O O O O Si O O Si O O Si O O O O O Si O O O O Si O O Si Si O O Si O Si Si O O Si Si O O O O O O Si O O O O O O O Si O O Si O Si Si O O Si O O O Hf Hf O Hf Hf O Hf Hf O O O O O O Hf O O O O O O O O O Hf Hf O O O Hf Hf O O O Hf O O O O Hf O Hf O O Hf Hf O Hf Hf Hf Hf O O O O O Hf O Hf O O O O O Hf O O O Hf O Nb O O Be Be O O O O Nb O O Nb O O O O Nb O Nb O Nb O Be Be O O O Be O O Be", "tags": "101011110001111000100001101100000001100111100011101010011100011000010001112212221112122122111221222121121112122221211122121121211122221121211122111111111111111111111111111111111", "positions_angstrom": [[0.695, 4.125, 11.801], [3.743, 7.962, 6.261], [1.851, 8.862, 14.297], [6.683, 7.696, 8.156], [7.791, 7.16, 11.447], [1.18, 7.708, 9.63], [7.088, 10.062, 11.774], [2.722, 5.625, 9.3], [7.82, 4.75, 7.314], [2.595, 2.684, 7.59], [5.491, 1.182, 6.427], [0.363, 10.468, 12.945], [4.38, 4.858, 13.113], [5.879, 0.162, 12.695], [6.481, 9.907, 10.264], [7.615, 5.301, 8.832], [2.109, 6.927, 8.57], [10.08, 1.79, 8.427], [6.452, 6.729, 10.624], [6.416, 6.373, 9.04], [4.412, 10.348, 8.389], [3.906, 3.559, 7.909], [4.159, 0.345, 6.853], [8.448, 0.475, 11.849], [6.49, 6.312, 14.58], [9.396, 4.462, 7.15], [4.468, 2.426, 12.619], [4.32, 0.783, 10.69], [6.806, 7.455, 6.544], [1.114, 6.364, 7.438], [6.284, 1.548, 8.924], [2.072, 2.208, 9.026], [2.573, 7.153, 5.409], [4.028, 4.717, 9.03], [5.128, 5.672, 8.377], [0.262, 3.768, 10.252], [10.111, 8.133, 9.68], [6.64, 1.864, 7.358], [7.368, 5.939, 6.288], [2.251, 3.712, 11.969], [1.782, 10.336, 13.75], [0.363, 5.597, 12.259], [10.041, 0.185, 11.577], [9.496, 8.738, 6.616], [3.752, 9.564, 5.961], [1.523, 3.654, 6.917], [4.442, 0.862, 12.296], [0.559, 2.302, 9.607], [4.423, 4.116, 10.494], [0.493, 5.216, 5.221], [7.517, 8.562, 12.208], [6.892, 3.44, 7.081], [10.308, 3.107, 12.823], [9.544, 8.254, 8.177], [1.056, 6.641, 5.846], [9.083, 7.169, 10.474], [10.078, 9.482, 10.524], [0.378, 1.334, 10.854], [3.296, 7.754, 7.825], [2.926, 1.389, 6.7], [8.011, 1.134, 6.961], [1.137, 0.532, 19.148], [3.874, 3.82, 12.017], [10.473, 7.84, 5.664], [5.292, 7.533, 5.928], [9.605, 1.288, 6.933], [10.063, 10.273, 6.551], [5.378, 0.375, 9.563], [0.107, 3.94, 6.213], [7.954, 8.522, 6.074], [10.096, 2.412, 5.824], [2.538, 5.942, 16.344], [4.068, 2.453, 20.976], [9.139, 9.569, 20.891], [2.642, 4.196, 22.982], [9.362, 0.695, 24.363], [7.77, 2.495, 19.364], [5.36, 7.701, 22.788], [4.115, 0.697, 24.373], [6.776, 2.447, 23.263], [3.585, 0.28, 19.906], [2.354, 9.314, 19.241], [2.647, 2.188, 19.484], [10.612, 4.199, 22.777], [1.258, 2.492, 21.011], [10.611, 0.698, 22.781], [5.411, 2.45, 24.739], [8.979, 0.829, 18.952], [5.361, 0.701, 22.785], [1.528, 5.947, 23.263], [9.59, 6.002, 17.075], [8.986, 4.14, 18.844], [6.766, 7.743, 19.182], [10.61, 7.698, 22.778], [2.641, 7.699, 22.983], [3.785, 7.996, 19.73], [10.659, 2.45, 24.737], [8.219, 9.448, 24.787], [8.218, 5.943, 24.792], [7.776, 9.532, 19.316], [6.776, 9.447, 23.265], [3.884, 5.976, 15.386], [9.243, 2.546, 20.841], [2.968, 2.447, 24.798], [10.342, 7.817, 20.631], [10.309, 0.775, 20.64], [4.024, 5.932, 20.925], [2.969, 9.448, 24.798], [1.257, 9.417, 21.101], [4.113, 7.697, 24.375], [7.89, 0.697, 22.972], [5.361, 4.205, 22.788], [2.641, 0.697, 22.985], [6.32, 9.445, 21.081], [1.528, 2.447, 23.267], [6.587, 2.506, 21.129], [8.332, 6.267, 18.581], [6.673, 5.946, 17.365], [10.66, 9.443, 24.738], [9.365, 7.694, 24.364], [10.324, 4.324, 20.619], [8.218, 2.445, 24.786], [5.283, 0.816, 20.744], [5.468, 7.502, 20.686], [1.527, 9.446, 23.266], [10.662, 4.113, 17.187], [7.891, 4.197, 22.973], [1.967, 4.465, 16.416], [1.271, 7.569, 19.212], [10.11, 4.635, 15.152], [7.888, 7.695, 22.979], [4.113, 4.197, 24.374], [10.66, 5.944, 24.734], [9.364, 4.194, 24.362], [1.301, 5.951, 21.174], [3.206, 6.402, 17.76], [5.41, 5.948, 24.749], [0.974, 4.81, 19.016], [2.968, 5.948, 24.794], [5.105, 4.159, 20.614], [6.497, 5.78, 21.071], [6.468, 0.739, 19.171], [5.412, 9.45, 24.744], [6.774, 5.945, 23.27], [10.034, 7.177, 14.303], [5.611, 6.72, 16.095], [3.138, 0.174, 12.935], [7.541, 2.359, 17.245], [10.204, 6.249, 15.584], [0.927, 7.776, 14.662], [1.338, 2.449, 17.795], [1.311, 6.848, 15.858], [5.992, 3.546, 18.834], [9.914, 2.419, 16.247], [1.284, 0.773, 16.828], [3.34, 4.201, 19.41], [5.064, 3.713, 15.682], [9.285, 3.104, 14.372], [9.214, 8.079, 18.881], [2.43, 9.9, 17.29], [7.547, 9.826, 17.148], [9.25, 6.068, 20.527], [8.502, 0.866, 16.466], [7.738, 3.963, 14.017], [5.466, 2.492, 16.998], [10.162, 10.372, 16.658], [2.608, 6.018, 19.596], [8.234, 6.106, 12.611], [9.82, 6.337, 13.042], [4.437, 4.657, 14.588], [5.742, 0.84, 16.142], [5.473, 8.522, 16.264], [8.404, 1.258, 14.681], [6.104, 9.895, 16.488], [1.695, 0.948, 14.992], [3.919, 2.014, 17.837], [7.375, 5.423, 13.7]]}, "run_times": ["melt and quench of 2 cells with the learned potential PET-MAD, 64 runs (177 atoms): 2,100 to 5,420 s each on 4 vCPUs (AMD EPYC, Intel Xeon).", "r²SCAN relaxation, 127 runs (177 atoms): 115 to 738 s each on 16 vCPUs (AMD EPYC, Intel Xeon).", "HSE06 single point, 4 runs (177 atoms): 435 to 541 s each on 16 vCPUs (AMD EPYC)."]}